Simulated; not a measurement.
{"formula": "Sm(SO4)(OH)", "space_group": "P2_1/c", "property": "large polarons", "method": {"name": "r²SCAN, by Fröhlich's model and Feynman's solution of it, from the band masses, the Born charges and the vibrations at Γ", "program": "our DFT code", "known_error": "In our tests on six simple semiconductors and halides, the electrons' coupling lay within 20% of the value that follows from measurements in five (listed by Devreese, arXiv:cond-mat/0004497) and was half of it in CuCl (whose measured phonon we took from memory), and holes, edges of d or f bands and compounds of Pb, Bi or Po weren't tested; none of those tests used our PAW files with 4f in the core."}, "notes": ["With 4f held in the core, the band edges are those of the other electrons, and the real crystal may have a 4f level between them.", "Masses are in electron masses, at the polar phonons' energy from each band edge, and α is the Fröhlich coupling. The model leaves out short-range forces, which can trap a carrier whatever its α.", "Here k is in the reciprocal vectors of the cell that is given.", "The remaining notes are on the crystal's structure and ground state.", "Sm is calculated as trivalent, with its 4f electrons held in the core, so their moment and levels are left out. Its PAW file is pslibrary's, regenerated with an added f projector that was set by agreement with VASP.", "Sm's empty 4f level may really lie below the conduction band, and narrow the gap.", "The gap in r²SCAN is usually too narrow, unless a real 4f level lies inside it."], "caution": "Some of these results are doubtful; see the notes after them.", "structure": {"cell": {"a": 4.442, "b": 12.347, "c": 6.966, "beta": 111.25}, "sites": [["Sm", "4e", 0.165, 0.0629, 0.302], ["H", "4e", 0.2113, 0.6542, 0.9774], ["S", "4e", 0.4087, 0.1466, 0.8891], ["O", "4e", 0.1978, 0.0686, 0.9498], ["O", "4e", 0.2318, 0.2483, 0.8228], ["O", "4e", 0.2357, 0.5837, 0.0429], ["O", "4e", 0.295, 0.6655, 0.4344], ["O", "4e", 0.4757, 0.0978, 0.7152]], "relaxed_in": "r²SCAN", "starting_structure": "a measured one from the Crystallography Open Database"}, "values": {"electron_frohlich_coupling": 5.15, "electron_polaron_binding_meV": 305, "electron_polaron_mass_m_e": null, "hole_frohlich_coupling": null, "hole_polaron_binding_meV": null, "hole_polaron_mass_m_e": null, "mean_longitudinal_polar_phonon_meV": 54}, "ground_state": {"method": "r²SCAN", "program": "our DFT code", "energy_above_hull_meV_per_atom": 0, "magnetic_order_without_4f_moments": "none"}, "notes_on_the_results": {"notes": ["ε∞ is 3.07 and ε₀ is 9.29, and 1/ε∞ − 1/ε₀, as a mean over directions, is 0.218. The longitudinal polar modes that screen most lie between 24 and 155 meV. One mean stands for them only roughly.", "Electrons, at Γ: the conductivity mass is 1.9, and α uses ⟨√m⟩² = 2.0. Summed over the polar modes, α is 5.15, and with a mean phonon of 55 meV the length √(ħ/2mω) is 5.9 Å. The polaron is bound by 305 meV, and its mass is 10. With the band's anisotropy, the coupling is taken to add to the polaron's mass as α = 5.60 would in a round band. By direction and band, the masses run from about 1.3 to 5.1 or more, so one mass stands for them only roughly. The polaron's mass counts as no value, since at so strong a coupling it rises steeply with any error in α, and the carrier may trap itself.", "Holes, at the zone-boundary point k = (0.5, 0.5, −0.5): the conductivity mass is 3.3, and α uses ⟨√m⟩² = 4.3, over 2 bands. Summed over the polar modes, α is 7.36, and with a mean phonon of 55 meV the length √(ħ/2mω) is 4.0 Å. The polaron is bound by 480 meV, and its mass is 840. With the band's anisotropy, the coupling is taken to add to the polaron's mass as α = 11.79 would in a round band. The bands' mixing, which is left out, would make the polaron heavier. By direction and band, the masses run from about 1.4 to 120 or more, so one mass stands for them only roughly. The polaron's binding and mass are unsure, since so strongly coupled a carrier may well trap itself and hop, which a large polaron's model doesn't describe. None of these numbers for the holes counts as a value, since in r²SCAN another valley at the zone-boundary point k = (0.5, 0, 0), or a flat stretch of the band, lies within 0.05 eV of their edge, and the model leaves that out."]}, "run_times": {"this_property": ["Our DFT code, r²SCAN DFPT Γ-point phonons, permittivity and Born charges with their ground state (32 atoms, 30 k-points): 18 min on 16 vCPUs (Intel Xeon).", "Our DFT code, r²SCAN single point with band energies, 4 runs (32 atoms, 30 k-points): from 7 s (bands at 16 k-points) to 40 s (bands at 105 k-points) on 16 vCPUs (Intel Xeon), summing to 93 s.", "Our DFT code, r²SCAN single point with band energies (32 atoms, 30 k-points, bands at 5 k-points): 16 s on 4 vCPUs (Intel Xeon).", "Together these used 5.2 vCPU-hours."]}}